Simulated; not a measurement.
{"formula": "CaCO3·H2O", "space_group": "P3_1", "property": "orbital make-up of the electronic states", "method": {"name": "r²SCAN+rVV10, with Löwdin's projections of the states", "program": "our DFT code", "known_error": "In our tests on 61 crystals, our DFT code and VASP agreed within 0.05 eV on a centre and 1 point on a share nine times in ten, but another choice of orbitals often changes a share by 10 to 60% of itself, and typically moves a centre by 0.1 eV, or by 0.3 for an early metal's d and 0.7 for a metal's p."}, "notes": ["Our DFT code projects the states on free atoms' orbitals, made orthogonal by Löwdin's method, and our own script averages over energy, so counts and shares are approximate.", "A shell's centre is the mean energy of the middle 80% of its filled states, over all its element's atoms, and its marks are the means around their 10% and 90% points. Its count includes its share of the bonds, so a formally empty shell has one too.", "What a shell has below the lowest energy that is counted, as in the 2s bands of N, O and F, is left out, so its count can be short.", "Energies are from the valence-band top, and states are counted down to −12 eV. A shell may have gaps between its marks, so its centre is a mean and needn't be a level. Weight in a distant band can pull a mark far out, and the centre too.", "The shares of the highest filled and the lowest empty state are means over any states that are degenerate with them. Those within 0.3 eV can differ, since a flatter band nearby can outweigh that state.", "The empty d shell of Ca is projected on for the shares, and not for the counts.", "The d shell of Ca is wide enough to take in part of the neighbours' states, so its weight in the filled states can be too high.", "The remaining notes are on the crystal's structure and ground state.", "The gap in r²SCAN+rVV10 is typically 20 to 30% too narrow, by our tests."], "caution": "Some of these results are doubtful; see the notes after them.", "structure": {"cell": {"a": 10.423, "c": 7.481}, "sites": [["Ca", "3a", 0.0906, 0.1838, 0], ["Ca", "3a", 0.1493, 0.573, 0.3459], ["Ca", "3a", 0.4824, 0.2496, 0.3589], ["H", "3a", 0.1248, 0.3394, 0.5941], ["H", "3a", 0.1135, 0.7823, 0.1022], ["H", "3a", 0.3312, 0.1131, 0.9178], ["H", "3a", 0.3307, 0.2112, 0.7607], ["H", "3a", 0.4412, -0.0025, 0.5904], ["H", "3a", 0.464, 0.4568, 0.0993], ["C", "3a", 0.1793, 0.0804, 0.2984], ["C", "3a", 0.2292, 0.7406, 0.7184], ["C", "3a", 0.5684, 0.4136, 0.733], ["O", "3a", 0.0042, 0.0643, 0.5478], ["O", "3a", 0.1183, 0.4188, 0.0838], ["O", "3a", 0.1163, 0.6868, 0.6127], ["O", "3a", 0.1957, 0.7939, 0.1783], ["O", "3a", 0.238, 0.0274, 0.4064], ["O", "3a", 0.2477, 0.2216, 0.268], ["O", "3a", 0.2643, 0.1299, 0.8417], ["O", "3a", 0.2672, 0.6574, 0.7997], ["O", "3a", 0.4457, 0.0868, 0.0962], ["O", "3a", 0.4547, 0.36, 0.627], ["O", "3a", 0.5265, 0.0687, 0.5188], ["O", "3a", 0.6036, 0.3287, 0.815]], "relaxed_in": "r²SCAN+rVV10", "starting_structure": "a measured one from the Crystallography Open Database"}, "values": {"filled_shells": {"H 1s": {"electrons_per_atom": 0.4, "centre_eV": -7.17, "lower_mark_eV": -8.0, "upper_mark_eV": -4.3}, "C 2p": {"electrons_per_atom": 1.4, "centre_eV": -5.53, "lower_mark_eV": -6.7, "upper_mark_eV": -4.5}, "O 2p": {"electrons_per_atom": 4.9, "centre_eV": -3.1, "lower_mark_eV": -7.0, "upper_mark_eV": -0.6}}, "shares_within_0.3_eV_of_the_valence_band_top_percent": {"O 2p": 95, "Ca 3d": 4, "the rest": 1}, "shares_within_0.3_eV_of_the_conduction_band_bottom_percent": {"C 2p": 18, "H 1s": 13, "O 2p": 11, "Ca 3d": 5, "the rest": 53}, "shares_of_the_highest_filled_state_percent": {"O 2p": 97, "Ca 3d": 2, "the rest": 1}, "shares_of_the_lowest_empty_state_percent": {"H 1s": 16, "Ca 3d": 1, "O 2p": 1, "the rest": 81}}, "ground_state": {"method": "r²SCAN+rVV10", "program": "our DFT code", "energy_above_hull_meV_per_atom": 5, "magnetic_order": "none"}, "notes_on_the_results": {"notes": ["The rest of the states lies in shells that aren't named, such as most elements' outer s, or in no orbital, as between the atoms. At the conduction-band bottom it is so large that the named shells are a poor description. Most metals' empty p shells aren't projected on, so their neighbours' counts and shares take in part of that weight."]}, "run_times": {"this_property": ["Our DFT code, r²SCAN+rVV10 single point with density of states, 2 runs (72 atoms, 36 k-points, 288-point k-mesh for the density of states): 4.2 to 4.4 min each on 16 vCPUs (AMD EPYC).", "Of these, the runs added for the analysis of the shells (methods run: r²SCAN+rVV10) used 68 vCPU-minutes.", "Of these, the runs added for the analysis of the band edges (methods run: r²SCAN+rVV10) used 70 vCPU-minutes.", "A calculation may also rest on runs that weren't added for it."]}}